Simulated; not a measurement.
{"formula": "Cs2CeSc2Se6", "space_group": "C2/m", "property": "effective masses", "method": {"name": "r²SCAN+rVV10 without spin–orbit coupling or phonons, as the bare bands' conductivity masses, averaged over each edge's carriers at 300 K", "program": "The DFT code and BoltzTraP2 26.3.1"}, "notes": ["A carrier's mass is the harmonic mean over directions.", "The distance to the next band is the least at one k-point, among the states within 0.1 eV of the edge.", "A density-of-states mass gives the effective density of states at 300 K, and can lie under the conductivity mass where a band isn't parabolic.", "Values are capped at 50 mₑ. A heavier mass is only rough, and the interpolation's noise can make it far too light.", "Coordinates of k are in the reciprocal axes of the conventional cell.", "The remaining notes are on the crystal's structure and ground state.", "r²SCAN leaves the 4f electron of trivalent Ce at the Fermi level, which can make an insulator a metal. A partly filled 4f shell has several states in r²SCAN, and a calculation can end in one that is up to 0.1 eV per atom above the lowest."], "caution": "Some of these results are doubtful; see the notes after them.", "structure": {"cell": {"a": 6.934, "b": 12.087, "c": 8.755, "beta": 105.1}, "sites": [["Cs", "4g", 0, 0.1648, 0], ["Ce", "2c", 0, 0, 0.5], ["Sc", "4h", 0, 0.3331, 0.5], ["Se", "4i", 0.2886, 0, 0.3204], ["Se", "8j", 0.2317, 0.1723, 0.6787]], "relaxed_in": "r²SCAN+rVV10", "starting_structure": "a calculated one from the Alexandria database"}, "values": {"electron_mass_mₑ": "over 50", "electron_masses_by_direction_mₑ": {"along a": "over 50", "along b": "over 50", "normal to the ab plane": "over 50"}, "electron_density_of_states_mass_mₑ": 34, "effective_density_of_conduction_states_at_300_K_per_cm3": 4.9e+21, "conduction_bottom_at": "zone-boundary point k = (0.5, 0.5, −0.5)", "distance_to_the_next_conduction_band_eV": 0.16, "hole_mass_mₑ": 1.2, "hole_masses_by_direction_mₑ": {"along a": 0.69, "along b": 0.9, "normal to the ab plane": "over 50"}, "hole_density_of_states_mass_mₑ": 2.4, "effective_density_of_valence_states_at_300_K_per_cm3": 9.6e+19, "valence_top_at": "Γ", "distance_to_the_next_valence_band_eV": 0.01}, "ground_state": {"method": "r²SCAN+rVV10", "program": "dft", "energy_above_hull_meV_per_atom": 17, "magnetic_order": "none"}, "notes_on_the_results": {"notes": ["The conduction band comes within 0.02 eV of its bottom at Γ too.", "Electrons, whose edge lies at the zone-boundary point k = (0.5, 0.5, −0.5): 2000 mₑ along a, 2300 along b and 39000 normal to the ab plane, with a harmonic mean of 3100. Their band comes within 0.02 eV of that edge at Γ, where the gap counts as direct. Their density-of-states mass, with all bands and valleys, is 33.6 mₑ. At the edge's own wavevector, the next band lies 0.17 eV higher. Among the states within 0.1 eV of the edge, that vertical distance falls to about 0.16 eV.", "Holes, whose edge lies at Γ: 0.69 mₑ along a, 0.90 along b and 62 normal to the ab plane, with a harmonic mean of 1.17. Their density-of-states mass, with all bands and valleys, is 2.44 mₑ. At the edge's own wavevector, the next band lies 0.03 eV lower. Among the states within 0.1 eV of the edge, that vertical distance falls to about 0.01 eV.", "HSE06 puts the conduction bottom at zone-boundary point k = (0, 1, 0), so the electrons' masses may differ from these.", "The conduction band may be cerium's 4f, which r²SCAN misplaces.", "The remaining notes are on the crystal's structure and ground state.", "At its size, the gap in r²SCAN+rVV10 is typically 20 to 40% too narrow, by our tests, and can be under half the real one.", "Its Ce comes out tetravalent, with no moment, which is doubtful in a compound without N, O, F or Cl: in our tests Ce was trivalent in all 30 such compounds that had a gap and a measured structure, though most of their formulas ask for that. So the real crystal, if it exists, may have moments on Ce, and then a narrower gap or none, whatever the method's usual error."], "on_the_method": {"known_error": "We have no test on bands as narrow as its electrons', whose masses depend strongly on the functional, and whose real carriers often hop as small polarons."}}, "run_times": {"this_property": ["r²SCAN+rVV10 single point with band energies, 6 runs (11 atoms, 30 k-points): from 14 s (bands at 55 k-points) to 45 s (bands at 320 k-points) on 16 vCPUs (Intel Xeon), summing to 2.8 min.", "BoltzTraP2, band interpolation and Boltzmann transport (11 atoms, 10 bands, 535 irreducible k-points): 49 s on 4 vCPUs (Intel Xeon).", "Together these used 49 vCPU-minutes."]}}